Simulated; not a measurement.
{"formula": "Cu2Ga2Te3Se", "space_group": "C2", "property": "lattice thermal conductivity", "of": {"temperature_K": 600}, "method": {"name": "the phonons' Boltzmann equation with three-phonon, four-phonon and isotope scattering, and wave-like tunnelling between branches, on forces from r²SCAN+rVV10", "program": "The DFT code, phono3py 4.13 and FourPhonon 1.3, with our own scripts for the force constants", "known_error": "In our test of r²SCAN near 300 K on 44 crystals that are bonded in three dimensions, it lay typically 13% above single crystals' measured values and 50% above polycrystals', and one in ten was off by a factor of 2."}, "notes": ["Te and Se are ordered here on sites with like surroundings, over which a real sample may mix them at random. The conductivity is the ordered model's. Scattering by disorder is left out, so the disordered alloy's may be several times lower, above all where it mixes unlike masses.", "The conductivity is a mean over directions, for the perfect lattice as it is at 0 K, whether or not that survives to this temperature.", "The force constants were fitted to the forces in 178 randomly displaced supercells, with Born charges found by perturbation theory with r²SCAN.", "The strongest bonds set the cubic forces' share, which says little of a loosely held atom.", "The carriers' medians are weighted by the heat that each mode carries, and that of the free path needn't be the product of the other two. These medians follow whichever modes still carry the heat, so more scattering can raise them.", "Branches are counted from the lowest at each wavevector.", "The phonons' mesh has 1,210 wavevectors, and a listed mode's share of the heat is that of all its equivalent wavevectors together. The modes nearest Γ also stand for the longer waves that the mesh misses, so their shares, and those of the lowest frequencies, depend on the mesh. The four-phonon rates are sampled at random, so the lifetime and share of a mode that is scattered mostly that way can be far off.", "Tunnelling between branches is in the conductivity, and is left out of the shares of the heat and of the medians.", "An element's sites are numbered in the order in which the structure lists them.", "Wavevectors q are in the reciprocal axes of the conventional cell.", "The values leave out spin–orbit coupling.", "The remaining notes are on the crystal's structure and ground state.", "r²SCAN+rVV10 puts Cu's and Ag's filled d levels too high, so such a compound's gap is typically 0.6 to 1.1 eV too narrow, and can close.", "With spin–orbit coupling a gap in r²SCAN+rVV10 is usually too narrow, so it needn't be nearer the real one than the gap without."], "structure": {"cell": {"a": 13.085, "b": 5.904, "c": 5.892, "beta": 116.36}, "sites": [["Cu", "4c", 0.1189, 0, 0.8558], ["Ga", "4c", 0.1216, 0.4752, 0.3824], ["Te", "2a", 0, 0.7449, 0], ["Te", "4c", 0.2497, 0.736, 0.7633], ["Se", "2b", 0, 0.2322, 0.5]], "relaxed_in": "r²SCAN+rVV10", "starting_structure": "a calculated one from the Open Quantum Materials Database"}, "values": {"conductivity_W_per_m_K": 4.4, "conductivity_by_axis_W_per_m_K": {"a": 4.5, "b": 4.2, "c": 4.3}, "isotopically_pure_conductivity_W_per_m_K": 4.4, "conductivity_in_100_nm_grains_W_per_m_K": 2.5, "frequency_below_which_heat_is_carried_in_100_nm_grains_cm-1": {"50%": 45, "90%": 93}, "percent_of_heat_by_the_lowest_three_branches_in_100_nm_grains": 67, "lattice_thermal_diffusivity_mm2_per_s": 2.7, "isochoric_heat_capacity_MJ_per_m3_K": 1.61, "heat_carriers": {"median_free_path_nm": 69, "median_speed_km_per_s": 2.1, "median_lifetime_ps": 31, "percent_of_heat_capacity_that_carries_half_the_heat": 0.73}, "frequency_below_which_heat_is_carried_cm-1": {"50%": 34, "90%": 75}, "percent_of_heat_by_frequency_cm-1": {"0 to 20": 22, "20 to 30": 19, "30 to 40": 19, "40 to 50": 17, "50 to 60": 6, "60 to 70": 4, "70 to 80": 5, "80 to 90": 2, "90 to 100": 2, "over 100": 4}, "percent_of_heat_by_branch": {"1": 30, "2": 28, "3": 22, "4": 2, "5": 3, "6": 4, "7 to 24": 12}, "modes_that_carry_the_most_heat": [{"branch": 3, "at": "q = (1/5, 0, 0)", "equivalent_wavevectors": 2, "frequency_cm-1": 21, "speed_km_per_s": 3.7, "lifetime_ps": 120, "percent_of_heat": 2.5}, {"branch": 3, "at": "q = (0, 0, 1/11)", "equivalent_wavevectors": 2, "frequency_cm-1": 23, "speed_km_per_s": 4.0, "lifetime_ps": 100, "percent_of_heat": 2.3}, {"branch": 3, "at": "q = (0, 1/11, 0)", "equivalent_wavevectors": 2, "frequency_cm-1": 19, "speed_km_per_s": 3.8, "lifetime_ps": 100, "percent_of_heat": 2.0}, {"branch": 3, "at": "q = (1/5, 0, −1/11)", "equivalent_wavevectors": 2, "frequency_cm-1": 25, "speed_km_per_s": 4.1, "lifetime_ps": 77, "percent_of_heat": 1.9}, {"branch": 3, "at": "q = (1/5, 1/11, 0)", "equivalent_wavevectors": 4, "frequency_cm-1": 32, "speed_km_per_s": 4.0, "lifetime_ps": 46, "percent_of_heat": 1.8}, {"branch": 3, "at": "q = (0, 1/11, 1/11)", "equivalent_wavevectors": 4, "frequency_cm-1": 33, "speed_km_per_s": 4.2, "lifetime_ps": 40, "percent_of_heat": 1.7}, {"branch": 1, "at": "q = (0, 1/11, 0)", "equivalent_wavevectors": 2, "frequency_cm-1": 13, "speed_km_per_s": 2.4, "lifetime_ps": 200, "percent_of_heat": 1.6}, {"branch": 2, "at": "q = (1/5, 1/11, −1/11)", "equivalent_wavevectors": 4, "frequency_cm-1": 17, "speed_km_per_s": 2.4, "lifetime_ps": 110, "percent_of_heat": 1.6}], "heat_capacity_weighted_anharmonic_linewidth_percent_of_frequency": 3.7, "that_linewidth_without_four_phonon_scattering_percent": 1.5, "cubic_forces_at_classical_thermal_displacements_percent_of_harmonic": 30, "four_phonon_percent_of_heat_carrying_phonons_scattering": 24, "tunnelling_percent_of_conductivity": 3}, "ground_state": {"method": "r²SCAN+rVV10", "program": "dft", "energy_above_hull_meV_per_atom": 12, "magnetic_order": "none"}, "notes_on_the_results": {"notes": ["The conductivity would be 34% higher without four-phonon scattering, and 1% lower in the relaxation-time approximation.", "Our own correction for the longest sound waves, which phono3py's mesh samples poorly, gives 13% of the conductivity.", "The grains' walls are taken to scatter every phonon. The conductivity in grains includes 0.14 W/(m K) of tunnelling, which was calculated again with the walls' scattering added to the modes' widths.", "Tunnelling isn't calculated again for the mean values without four-phonon scattering and with one isotope of each element, but is held at 0.13 W/(m K).", "By the fitted force constants, the lowest optical mode at Γ is 58 cm⁻¹, with 44% of its kinetic energy on Te (28% on Te2 and 16% on Te1), 36% on Cu and 12% on Ga; and the lowest mode of the waves that double the cell, at q = (1/2, 1/2, 1/2), is 44 cm⁻¹, with 59% of its kinetic energy on Te (55% on Te2), 23% on Cu and 16% on Ga. A mode can be low because its atoms are heavy, so these shares needn't show which atom is held most loosely.", "A separate calculation of its harmonic spectrum, by frozen waves, found no imaginary mode at its own wavevectors."]}, "run_times": {"this_property": ["Drawing of randomly displaced supercells: 1 s on 4 vCPUs (Intel Xeon).", "r²SCAN+rVV10 single point, 70 runs: from 12 s (24 atoms, 9 k-points) to 2.4 min (40 atoms, 6 k-points) on 4 vCPUs, summing to 42 min.", "r²SCAN+rVV10 single point, 112 runs: from 10 s (40 atoms, 6 k-points) to 36 s (40 atoms, 12 k-points) on 16 vCPUs, summing to 31 min.", "r²SCAN DFPT permittivity and Born charges with their ground state (8 atoms, 200 k-points, further k-points of its own for the field's response): 2.8 min on 16 vCPUs (AMD EPYC).", "phono3py and FourPhonon, phonon Boltzmann transport with three-phonon scattering and randomly sampled four-phonon processes, after a fit of force constants to given forces (8 atoms, 1,210 three-phonon q-points): 5.8 min on 16 vCPUs (AMD EPYC).", "Together these used 13 vCPU-hours."]}}